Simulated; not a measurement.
{"formula": "Mg2PtCu", "space_group": "Pmmm", "property": "orbital make-up of the electronic states", "method": {"name": "r²SCAN, with Löwdin's projections of the states", "program": "our DFT code", "known_error": "In our tests on 61 crystals, our DFT code and VASP agreed within 0.05 eV on a centre and 1 point on a share nine times in ten, but another choice of orbitals often changes a share by 10 to 60% of itself, and typically moves a centre by 0.1 eV, or by 0.3 for an early metal's d and 0.7 for a metal's p."}, "notes": ["Our DFT code projects the states on free atoms' orbitals, made orthogonal by Löwdin's method, and our own script averages over energy, so counts and shares are approximate.", "A shell's centre is the mean energy of the middle 80% of its filled states, over all its element's atoms, and its marks are the means around their 10% and 90% points. Its count includes its share of the bonds, so a formally empty shell has one too.", "Energies are from the Fermi level, and states are counted down to −12 eV. A shell may have gaps between its marks, so its centre is a mean and needn't be a level. Weight in a distant band can pull a mark far out, and the centre too.", "Densities of states are of both spins, and are converged to about 5%, except beside narrow peaks and in dips. Those at the Fermi level are averaged over about 0.1 eV, so beside a steep edge they take in its tail.", "These states are calculated without spin–orbit coupling, which would split Pt 5d."], "caution": "Some of these results are doubtful; see the notes after them.", "structure": {"cell": {"a": 3, "b": 3.379, "c": 6.069}, "sites": [["Mg", "2q", 0, 0, 0.2481], ["Pt", "1f", 0.5, 0.5, 0], ["Cu", "1h", 0.5, 0.5, 0.5]], "relaxed_in": "r²SCAN", "starting_structure": "a calculated one from the Alexandria database"}, "values": {"filled_shells": {"Pt 5d": {"electrons_per_atom": 9.4, "centre_eV": -3.41, "lower_mark_eV": -4.8, "upper_mark_eV": -2.0}, "Cu 3d": {"electrons_per_atom": 9.9, "centre_eV": -3.09, "lower_mark_eV": -3.8, "upper_mark_eV": -2.5}}, "states_at_the_fermi_level_per_eV_per_atom": 0.28, "mean_states_per_eV_per_atom_in_ranges_from_the_fermi_level": {"−1.5 to 0 eV": 0.31, "−0.3 to 0 eV": 0.31, "0 to 0.3 eV": 0.26, "0 to 1.5 eV": 0.28}, "shares_at_the_fermi_level_percent": {"Pt 5d": 16, "Cu 3d": 6, "the rest": 79}, "states_at_the_fermi_level_per_eV_per_atom_of_its_element": {"Pt 5d": 0.18, "Cu 3d": 0.066}}, "ground_state": {"method": "r²SCAN", "program": "our DFT code", "energy_above_hull_meV_per_atom": 75, "magnetic_order": "none"}, "notes_on_the_results": {"notes": ["Within 1.5 eV of the Fermi level the density of states, per eV and atom and averaged over about 0.1 eV, is highest (0.34) at −0.85 eV. Within 1.5 eV of the Fermi level it is lowest (0.26) at +0.15 eV.", "The rest of the states lies in shells that aren't named, such as most elements' outer s, or in no orbital, as between the atoms. At the Fermi level it is so large that the named shells are a poor description. Most metals' empty p shells aren't projected on, so their neighbours' counts and shares take in part of that weight.", "The remaining notes are on the crystal's structure and ground state.", "Another structure of this formula, one built by analogy with a form of Mg₂PtAg, in space group Fm-3m, lies 46 meV per atom below the crystal."]}, "run_times": {"this_property": ["Our DFT code, r²SCAN single point with density of states (4 atoms, 792 k-points, 4,598-point k-mesh for the density of states): 52 s on 4 vCPUs (Intel Xeon)."]}}